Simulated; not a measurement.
{"material": "amorphous SiO₂/largely crystalline HfO₂ with an oxide layer of 75% Cs and 25% Ga", "family": "dipole layers between amorphous silica and largely crystalline hafnia", "design": {"dopant": "Ga", "codopant": "Cs", "share": 75}, "added_cations_1e14_per_cm2": {"Cs": 5.44, "Ga": 1.81}, "method": "Learned potentials made this structure. NEP89 quenched the two films, and PET-MAD relaxed them, and then, with every mass set to 25 u, melted the middle of the stack at 5000 K, held it at 3200 K for 4.5 ps, cooled it to 1400 K in 9 ps and then to 100 K, and relaxed it. r²SCAN at 500 eV (PAW, Γ point, dipole correction) then relaxed it for up to 12 steps, towards 0.12 eV/Å. Atoms tagged 0 stayed where the potentials put them, and those tagged 2 moved as one body. The undoped stacks' and crystalline oxides' values were calculated beforehand in the DFT code, with the same PAW files. A threshold shift is the vacuum step of a blank, which is the same stack with a layer of HfO₂, less this stack's.", "check_against_measurements": "This method missed its check: for six elements, differences between mean shifts were 0.32 V off, where 0.25 was allowed and predicting no change gives 0.44. That supports a large change's direction, and not its size. The other quantities are unchecked. No measured shift was compared for Cs. No measured shift was compared for Ga.", "limits": "There is no silicon channel, gate metal or fixed charge, and the layer was put at the interface by hand. The potentials have no explicit long-range electrostatics. PET-MAD's energies favour large dipoles more than r²SCAN's do, so it probably exaggerates differences between layers. The slab's free faces can set its gap. The melt's height is fixed by an assumed volume for each oxide, which the added thickness mostly repeats.", "note": "This is one small glass. Its step scatters from glass to glass by 0.6 to 1.2 V, depending on the layer, so only the mean of many is a prediction. A state's shares are as the DFT code divides it among the atoms, and another division would give other shares.", "zero_of_the_shifts": "The blank only adds HfO₂ to HfO₂, which should shift nothing, yet its vacuum step lies 0.26 ± 0.05 V from that of the stack with no layer, for an unknown cause. So the zero of these shifts is unsure by about that much, and those from the blank were mostly more negative than the measured ones.", "threshold_shift_of_all_cells_V": {"mean": -1.679, "standard_error": 0.126, "cells": 123, "mean_from_the_stack_with_no_layer": -1.419}, "r2SCAN": {"vacuum_step_hafnia_less_silica_eV": 0.38, "slab_gap_eV": 3.41, "highest_filled_state_shares": {"O": 0.95, "Si": 0.0, "Hf": 0.04, "Cs": 0.0, "Ga": 0.0}, "lowest_empty_state_shares": {"O": 0.63, "Si": 0.17, "Hf": 0.02, "Cs": 0.18, "Ga": 0.01}, "threshold_shift_V": -1.406, "largest_force_left_eV_per_angstrom": 0.487, "dopants": {"Cs": {"effective_coordination_number": 3.88, "oxygen_bond_angstrom": 3.02, "share_of_its_oxygens_on_Si": 0.33, "share_of_its_oxygens_on_Hf": 0.67}, "Ga": {"effective_coordination_number": 4.66, "oxygen_bond_angstrom": 1.893, "share_of_its_oxygens_on_Si": 0.0, "share_of_its_oxygens_on_Hf": 1.0}}, "Si_O_Si_bridges": 47, "oxygens_on_one_Si": 2, "O_O_bonds": 0}, "structure_from_the_learned_potentials": {"cell_angstrom": [10.5, 10.5, 30.0], "elements": "O Si O Si O O O O O O Si O Si O O O O Si O Si O O O Si O O Si O O O O Si Si Si O O Si O Si O O O O O O O Si Si Si O Si O Si Si O Si O O O O Si O Si Si O O O O O O Si O O Hf O O O O O O O Hf O O Hf O O Hf Hf Hf Hf O O O O O Hf O O O O O Hf O Hf Hf Hf O Hf O Hf Hf O O O Hf O Hf Hf O O O O Hf O O O O O O Hf O O Hf O O Hf O O Hf Hf O O O O Cs O O Cs Cs Ga O Cs Cs Ga Cs O O", "tags": "10001100010110110101101110011001111100011100111000100111100001000000010011211212221112221112221121211221212112211211211221221222211222112112221111111111111111", "positions_angstrom": [[1.037, 3.174, 10.251], [8.499, 0.38, 6.439], [6.005, 5.307, 8.031], [9.253, 5.872, 6.974], [7.354, 2.409, 11.932], [6.911, 4.003, 10.022], [2.183, 1.842, 8.22], [8.112, 10.235, 7.882], [0.698, 2.908, 6.299], [6.45, 9.12, 9.612], [9.8, 2.844, 7.146], [8.86, 6.379, 10.72], [0.933, 1.836, 9.337], [5.594, 0.103, 7.413], [2.555, 4.633, 11.586], [7.494, 8.232, 11.991], [1.512, 9.627, 7.888], [6.332, 9.032, 11.246], [10.091, 1.973, 8.483], [9.91, 6.968, 9.647], [4.318, 3.944, 9.718], [7.318, 10.379, 5.427], [6.64, 1.203, 9.586], [4.079, 4.835, 11.068], [6.473, 0.057, 11.858], [7.854, 5.862, 6.142], [1.434, 7.113, 6.125], [9.974, 9.357, 12.3], [2.864, 8.402, 9.848], [1.994, 0.681, 5.859], [9.397, 4.352, 7.513], [8.755, 8.513, 13.096], [10.128, 9.918, 10.793], [1.042, 4.666, 10.926], [9.317, 6.944, 13.261], [2.572, 7.571, 12.465], [5.011, 2.874, 6.224], [5.503, 6.865, 5.924], [4.252, 7.87, 5.932], [4.808, 8.699, 11.609], [8.259, 9.2, 14.393], [0.828, 0.497, 10.313], [9.069, 6.907, 8.237], [4.816, 9.271, 5.216], [10.232, 8.559, 9.878], [4.329, 6.371, 10.738], [6.819, 3.916, 11.638], [2.5, 8.381, 8.28], [2.096, 2.129, 6.615], [8.59, 2.023, 6.417], [3.505, 7.729, 11.244], [5.71, 4.23, 5.643], [5.738, 3.947, 8.908], [9.122, 5.77, 12.188], [7.782, 4.877, 12.503], [7.417, 1.074, 11.023], [10.434, 4.777, 12.124], [1.685, 7.072, 7.744], [0.053, 6.23, 6.006], [9.991, 10.393, 6.133], [1.025, 9.971, 6.358], [5.248, 4.201, 12.086], [6.66, 10.376, 8.594], [6.28, 5.552, 6.43], [3.852, 8.416, 7.398], [5.303, 1.534, 5.342], [3.381, 3.003, 6.19], [5.571, 2.79, 7.769], [1.128, 8.597, 5.53], [8.833, 0.419, 10.661], [5.718, 0.02, 5.79], [2.946, 6.941, 5.439], [1.402, 2.657, 20.17], [6.505, 6.919, 20.772], [6.395, 9.22, 22.964], [2.877, 8.43, 19.196], [0.757, 7.84, 20.734], [6.392, 3.973, 22.966], [9.728, 3.195, 19.009], [8.145, 3.647, 24.777], [8.145, 8.898, 24.777], [4.643, 5.087, 23.259], [6.055, 0.505, 18.96], [1.062, 0.157, 21.109], [9.94, 1.66, 20.518], [9.894, 9.221, 22.961], [1.151, 1.205, 24.724], [8.143, 10.336, 23.251], [0.92, 4.508, 19.133], [2.833, 1.305, 20.576], [8.01, 4.152, 19.536], [9.897, 1.246, 22.77], [4.645, 1.205, 24.723], [2.891, 3.974, 22.966], [0.595, 5.521, 17.338], [9.551, 5.648, 19.267], [4.645, 10.335, 23.252], [4.636, 0.065, 21.125], [1.142, 3.645, 24.784], [8.033, 5.249, 21.222], [6.51, 8.259, 19.21], [6.394, 6.497, 22.774], [2.893, 7.751, 24.356], [6.316, 3.203, 18.662], [2.893, 2.498, 24.351], [4.625, 4.653, 19.069], [9.894, 2.5, 24.352], [0.915, 5.276, 21.058], [4.805, 1.836, 17.873], [1.14, 8.898, 24.778], [1.144, 5.085, 23.259], [9.812, 9.188, 20.138], [9.988, 0.417, 19.05], [2.896, 1.251, 22.764], [8.42, 0.031, 21.104], [2.713, 7.078, 20.611], [4.64, 3.645, 24.78], [6.27, 7.126, 17.551], [4.689, 9.291, 19.258], [9.897, 3.97, 22.965], [8.137, 1.208, 24.721], [8.459, 7.78, 20.829], [1.15, 6.457, 24.728], [1.143, 10.337, 23.251], [4.653, 7.88, 20.85], [2.898, 6.501, 22.772], [2.892, 9.225, 22.969], [9.894, 6.497, 22.774], [8.146, 6.457, 24.73], [6.619, 5.72, 19.127], [6.224, 1.506, 20.657], [6.392, 1.247, 22.765], [4.645, 8.894, 24.777], [6.395, 7.749, 24.356], [4.514, 2.567, 20.421], [7.985, 2.568, 20.77], [9.894, 7.753, 24.353], [4.855, 5.335, 21.035], [5.286, 1.588, 16.078], [6.392, 2.5, 24.349], [8.146, 5.087, 23.257], [4.644, 6.454, 24.734], [9.811, 8.36, 18.296], [3.393, 0.552, 18.758], [5.025, 8.692, 17.248], [1.59, 9.58, 16.989], [2.76, 5.556, 19.294], [3.531, 3.357, 17.968], [3.722, 1.023, 10.96], [6.855, 3.984, 15.48], [9.649, 6.659, 17.643], [4.924, 5.712, 17.304], [2.503, 5.575, 15.15], [5.194, 9.703, 14.584], [9.854, 6.488, 20.928], [8.166, 0.074, 16.863], [8.026, 6.58, 16.766], [0.694, 5.904, 9.897]]}, "structure_after_r2SCAN": {"cell_angstrom": [10.5, 10.5, 30.0], "elements": "O Si O Si O O O O O O Si O Si O O O O Si O Si O O O Si O O Si O O O O Si Si Si O O Si O Si O O O O O O O Si Si Si O Si O Si Si O Si O O O O Si O Si Si O O O O O O Si O O Hf O O O O O O O Hf O O Hf O O Hf Hf Hf Hf O O O O O Hf O O O O O Hf O Hf Hf Hf O Hf O Hf Hf O O O Hf O Hf Hf O O O O Hf O O O O O O Hf O O Hf O O Hf O O Hf Hf O O O O Cs O O Cs Cs Ga O Cs Cs Ga Cs O O", "tags": "10001100010110110101101110011001111100011100111000100111100001000000010011211212221112221112221121211221212112211211211221221222211222112112221111111111111111", "positions_angstrom": [[0.984, 3.165, 10.246], [8.499, 0.38, 6.439], [6.005, 5.307, 8.031], [9.253, 5.872, 6.974], [7.35, 2.421, 11.962], [6.886, 3.987, 10.043], [2.183, 1.842, 8.22], [8.112, 10.235, 7.882], [0.698, 2.908, 6.299], [6.459, 9.133, 9.629], [9.8, 2.844, 7.146], [8.807, 6.366, 10.713], [0.954, 1.821, 9.342], [5.594, 0.103, 7.413], [2.494, 4.608, 11.607], [7.542, 8.347, 12.015], [1.512, 9.627, 7.888], [6.33, 9.09, 11.265], [10.091, 1.973, 8.483], [9.876, 6.962, 9.666], [4.305, 4.016, 9.689], [7.318, 10.379, 5.427], [6.663, 1.209, 9.567], [4.027, 4.789, 11.087], [6.384, 0.111, 11.874], [7.854, 5.862, 6.142], [1.434, 7.113, 6.125], [10.044, 9.403, 12.329], [2.881, 8.363, 9.833], [1.994, 0.681, 5.859], [9.397, 4.352, 7.513], [8.832, 8.532, 13.098], [10.09, 9.933, 10.795], [0.994, 4.635, 10.928], [9.335, 6.947, 13.219], [2.538, 7.892, 12.474], [5.011, 2.874, 6.224], [5.503, 6.865, 5.924], [4.252, 7.87, 5.932], [4.861, 8.636, 11.663], [8.394, 9.132, 14.466], [0.8, 0.494, 10.334], [9.069, 6.907, 8.237], [4.816, 9.271, 5.216], [10.175, 8.555, 9.907], [4.228, 6.354, 10.874], [6.774, 3.908, 11.66], [2.5, 8.381, 8.28], [2.096, 2.129, 6.615], [8.59, 2.023, 6.417], [3.502, 7.784, 11.259], [5.71, 4.23, 5.643], [5.738, 3.947, 8.908], [9.074, 5.751, 12.182], [7.718, 4.902, 12.516], [7.352, 1.094, 11.031], [10.365, 4.733, 12.109], [1.685, 7.072, 7.744], [0.053, 6.23, 6.006], [9.991, 10.393, 6.133], [1.025, 9.971, 6.358], [5.203, 4.167, 12.1], [6.66, 10.376, 8.594], [6.28, 5.552, 6.43], [3.852, 8.416, 7.398], [5.303, 1.534, 5.342], [3.381, 3.003, 6.19], [5.571, 2.79, 7.769], [1.128, 8.597, 5.53], [8.779, 0.404, 10.722], [5.718, 0.02, 5.79], [2.946, 6.941, 5.439], [1.196, 1.185, 20.509], [6.324, 5.488, 21.113], [6.177, 7.76, 23.296], [2.696, 6.92, 19.49], [0.587, 6.348, 21.078], [6.175, 2.514, 23.298], [9.502, 1.716, 19.379], [7.928, 2.188, 25.109], [7.927, 7.439, 25.109], [4.425, 3.628, 23.591], [5.803, -0.945, 19.238], [0.856, -1.326, 21.44], [9.695, 0.183, 20.87], [9.676, 7.762, 23.293], [0.934, -0.255, 25.056], [7.926, 8.877, 23.583], [0.712, 3.01, 19.51], [2.598, -0.18, 20.906], [7.78, 2.68, 19.866], [9.679, -0.213, 23.102], [4.428, -0.255, 25.056], [2.673, 2.515, 23.298], [0.354, 3.983, 17.674], [9.324, 4.176, 19.6], [4.428, 8.876, 23.584], [4.417, -1.384, 21.438], [0.924, 2.186, 25.116], [7.817, 3.787, 21.548], [6.315, 6.8, 19.529], [6.176, 5.038, 23.106], [2.676, 6.292, 24.688], [6.098, 1.742, 18.897], [2.676, 1.039, 24.683], [4.415, 3.141, 19.438], [9.677, 1.041, 24.684], [0.696, 3.783, 21.389], [4.533, 0.365, 18.126], [0.922, 7.439, 25.11], [0.926, 3.626, 23.591], [9.67, 7.72, 20.479], [9.81, -1.052, 19.399], [2.679, -0.208, 23.096], [8.23, -1.426, 21.42], [2.558, 5.582, 20.941], [4.422, 2.186, 25.112], [6.086, 5.626, 17.899], [4.483, 7.816, 19.561], [9.679, 2.511, 23.297], [7.919, -0.251, 25.053], [8.278, 6.327, 21.144], [0.932, 4.998, 25.06], [0.925, 8.878, 23.583], [4.469, 6.448, 21.182], [2.681, 5.042, 23.104], [2.675, 7.766, 23.301], [9.676, 5.037, 23.106], [7.928, 4.997, 25.062], [6.39, 4.249, 19.496], [5.98, 0.022, 20.97], [6.174, -0.212, 23.097], [4.428, 7.435, 25.109], [6.177, 6.289, 24.688], [4.3, 1.131, 20.689], [7.722, 1.101, 21.089], [9.677, 6.294, 24.685], [4.555, 3.904, 21.36], [4.816, 0.116, 16.274], [6.174, 1.04, 24.681], [7.928, 3.627, 23.589], [4.426, 4.995, 25.066], [9.692, 6.876, 18.617], [3.162, -0.918, 19.074], [4.85, 7.174, 17.524], [1.466, 8.081, 17.209], [2.547, 4.072, 19.591], [3.28, 1.894, 18.263], [2.707, -0.04, 13.368], [6.757, 2.414, 15.665], [9.461, 5.178, 17.988], [4.775, 4.188, 17.631], [2.54, 3.771, 16.022], [5.49, 8.15, 14.791], [9.656, 5.021, 21.262], [8.009, -1.394, 17.32], [7.843, 5.166, 17.055], [0.662, 5.905, 9.923]]}, "run_times": ["melt and quench of 2 cells with the learned potential PET-MAD, 64 runs (158 atoms): 3,193 to 6,081 s each on 4 vCPUs (AMD EPYC).", "r²SCAN relaxation, 125 runs (158 atoms): 126 to 1,366 s each on 16 vCPUs (AMD EPYC, Intel Xeon).", "HSE06 single point, 4 runs (158 atoms): 643 to 978 s each on 16 vCPUs (AMD EPYC, Intel Xeon)."]}